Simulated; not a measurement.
{"formula": "Sb2Te3", "space_group": "R-3m", "property": "Raman spectrum", "method": {"name": "harmonic modes at Γ, from force constants by displacements in r²SCAN+rVV10, and Raman tensors by perturbation theory in r²SCAN, with Placzek's formula for a powder's areas at 532 nm and 300 K, off resonance", "program": "The DFT code, with our own scripts for the modes, their symmetries and their areas", "known_error": "In our tests on 40 insulators, half of 110 measured Raman lines were met within 1.4%, and nine in ten within 7%."}, "notes": ["Strongest means of largest area. Widths aren't calculated, and a narrow line may stand taller.", "The values leave out spin–orbit coupling.", "The remaining notes are on the crystal's structure and ground state.", "The ground state's two gaps alone don't show whether spin–orbit coupling has inverted the bands.", "Without spin–orbit coupling, a narrow gap in r²SCAN+rVV10 of a compound of Sb, Te, Hg or Tl can be too wide as well as too narrow.", "With spin–orbit coupling a gap in r²SCAN+rVV10 is usually too narrow, unless the bands are inverted, so it needn't be nearer the real one than the gap without."], "caution": "Some of these results are doubtful; see the notes after them.", "structure": {"cell": {"a": 4.284, "c": 31}, "sites": [["Sb", "6c", 0, 0, 0.3971], ["Te", "3a", 0, 0, 0], ["Te", "6c", 0, 0, 0.2148]], "relaxed_in": "r²SCAN+rVV10", "starting_structure": "a measured one from the Crystallography Open Database"}, "values": {"lines_allowed_by_symmetry": 4, "strongest_line_cm-1": null, "strongest_line_percent_of_area": null, "strongest_line_efficiency_1e-9_per_cm_per_sr": null, "total_efficiency_1e-9_per_cm_per_sr": null, "lines": [{"frequency_cm-1": 48, "symmetry": "Eg", "area_percent_of_strongest": null, "kinetic_energy_and_motion": "Sb 59%, Te 41%"}, {"frequency_cm-1": 70, "symmetry": "A1g", "area_percent_of_strongest": null, "kinetic_energy_and_motion": "Te 64%, Sb 36%"}, {"frequency_cm-1": 115, "symmetry": "Eg", "area_percent_of_strongest": null, "kinetic_energy_and_motion": "Te 59%, Sb 41%; stretches Sb–Te"}, {"frequency_cm-1": 172, "symmetry": "A1g", "area_percent_of_strongest": null, "kinetic_energy_and_motion": "Sb 64%, Te 36%; stretches Sb–Te"}], "optical_modes_by_where_symmetry_allows_them": {"Raman": "2A1g + 2Eg", "infrared": "2A2u + 2Eu"}, "mean_electronic_permittivity": null}, "measured": ["The measured highest Raman-active phonon that isn't an LO mode is 165 cm⁻¹, at room temperature, by Raman spectroscopy, on a single crystal (Sultana et al., arXiv:1804.02131, 2018).", "A measured frequency includes anharmonicity, which a harmonic one leaves out, and a mode that the measurement doesn't see can lie higher."], "ground_state": {"method": "r²SCAN+rVV10", "program": "dft", "energy_above_hull_meV_per_atom": 0, "magnetic_order": "none"}, "notes_on_the_results": {"notes": ["In r²SCAN+rVV10 the crystal has almost no gap, so any laser would be in resonance.", "In r²SCAN+rVV10 the least direct gap is only 0.29 eV, which is too small for us to rely on a response of third order. So the lines' areas, the permittivity and any longitudinal frequency are unsettled, and nothing that rests on them counts as a value.", "Its lines under 50 cm⁻¹ aren't counted among the strongest, in the shares or in the efficiencies. They lie close to the laser's own line, and their areas go nearly as the inverse square of an unsure frequency. As calculated, and in percent of the strongest line above 50 cm⁻¹, the area is 3 at 48 cm⁻¹.", "By the unsettled areas, the line of largest area above 50 cm⁻¹, at 115 cm⁻¹ and of symmetry Eg, has an efficiency of 4765180 × 10⁻⁹ per cm and steradian, and 71% of the area of all the lines above 50 cm⁻¹. Together, they have 6693805 in the same unit.", "The Raman tensors hadn't quite settled with the k-points and the real-space grids. The DFT code bounds their error by 18% of the largest entry, and a strength goes as their square.", "With a least direct gap of only 0.29 eV in r²SCAN+rVV10, the Raman strengths are rough, and in our test a gap of 1.2 eV gave ZnO the wrong strongest line. They grow fast as a gap narrows, so any error in the gap shows in them, and a laser of 2.33 eV that is near the real gap, or above it, gives other strengths, by resonance.", "A separate calculation of its harmonic spectrum, by frozen waves, found no imaginary mode at its own wavevectors.", "The remaining notes are on the crystal's structure and ground state.", "Learned potentials relaxed some other structures of this formula and put them higher, and DFT didn't calculate them, so one may still be lower."]}, "run_times": {"this_property": ["r²SCAN+rVV10 finite-difference Γ-point phonons with their ground state, 2 runs (5 atoms): 3.6 min (338 k-points) and 5.0 min (968 k-points) on 16 vCPUs (Intel Xeon).", "r²SCAN DFPT Raman tensors and χ⁽²⁾ with their ground state, 2 runs (5 atoms): 47 min (7×7×7 k-mesh, 16×16×16 k-mesh for the field's response in a reduced basis) and 3.9 h (64 k-points, 2,560-point k-mesh for the field's response in a reduced basis) on 32 vCPUs (AMD EPYC).", "Together these used 152 vCPU-hours."]}}